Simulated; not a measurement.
{"formula": "Ir2NiGa", "space_group": "P4/mmm", "property": "Bader charges", "method": {"name": "r²SCAN, with Bader's analysis of the density", "program": "our DFT code", "known_error": "In our tests on over 100 crystals, our DFT code's and VASP's mean charges of an element differed by 0.01 e in the median, and by about 0.3 e at most, in perchlorates, where our DFT code's match a calculation with all the electrons."}, "notes": ["A Bader charge is not an oxidation state: in a salt it's usually smaller, and in an alloy it also counts how the atoms share the space.", "Our own script averages the atoms' charges, and gives any maximum of the density on a bond between two like atoms of a non-metal or metalloid to those atoms.", "Electrons between the atoms, as in an electride, count as an atom's unless the density has a maximum there.", "The values leave out spin–orbit coupling."], "caution": "The crystal's structure or ground state is in some doubt; see the notes after the results.", "values": {"mean_charges_e": {"Ir": -0.63, "Ni": 0.37, "Ga": 0.89}, "mean_basin_volumes_Å3": {"Ir": 16.8, "Ni": 9.5, "Ga": 9.3}}, "structure": {"cell": {"a": 4.2, "c": 2.974}, "sites": [["Ir", "2e", 0, 0.5, 0.5], ["Ni", "1a", 0, 0, 0], ["Ga", "1c", 0.5, 0.5, 0]], "relaxed_in": "r²SCAN", "starting_structure": "a calculated one from the Alexandria database"}, "ground_state": {"method": "r²SCAN", "program": "our DFT code", "energy_above_hull_meV_per_atom": 18, "magnetic_order": "antiferromagnetic"}, "notes_on_the_results": {"notes": ["The remaining notes are on the crystal's structure and ground state.", "Only some starts reach its moments, and DFT often gives such a metal moments that the real one lacks, so this one's may not be real."]}, "run_times": {"this_property": ["Our DFT code, r²SCAN single point with Bader charges (8 atoms, 792 k-points, spin-polarised): 74 s on 4 vCPUs (AMD EPYC)."]}}